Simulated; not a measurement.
{"material": "perovskite BaZrO₃ with 1 Na for Ba and 1 F for O in 8 formula units, in the lowest arrangement found, stress-free", "wanted": "its permittivity, soft modes and gap, as a capacitor's dielectric", "series": ["perovskite BaMO₃ with 1 Na for Ba and 1 F for O in 8 formula units, in the lowest arrangement found, stress-free: M changes", "perovskite AZrO₃ with 1 Na for A and 1 F for O in 8 formula units, in the lowest arrangement found, stress-free: A changes"], "method": "Plane-wave PAW DFT in VASP 6.6.1 (a patched build, r10), at 0 K and without spin, in a neutral periodic cell, Ba₇NaZr₈O₂₃F. It has a cutoff of 600 eV, mostly the GW potentials, a correction for Pulay stress, and 8 k-points, moved a quarter of a step off Γ. The learned potential PET-MAD relaxed all 2 distinct arrangements of the added and missing atoms. It then searched for distortions from 35 shaken starts, and PBEsol relaxed its lowest 2 minima and went on from the lowest. Each functional relaxed the atoms and the lattice itself, and went on downhill wherever a vibration at Γ was unstable, alone or with a strain, whose stiffness was taken from the learned potential. So only distortions with this cell's period were tried. Force constants are by central differences: along all 117 directions in PBEsol, and along the soft and polar ones (19 in r²SCAN+rVV10 and 19 in the LDA) in the others, with PBEsol's between the rest. Optical permittivities and Born charges are by perturbation theory, which VASP doesn't have for meta-GGAs. So each permittivity that is labelled r²SCAN+rVV10 has that functional's structure and forces, but PBEsol's optical part and Born charges on that structure. For fields of 1 MV/cm, the atoms are relaxed at fixed strain under the field's forces on their zero-field Born charges, with the symmetry that the field leaves. Gaps are on a finer mesh through Γ. A hybrid's is for the r²SCAN+rVV10 structure, as PBEsol's gap there plus the hybrid's change from it on a coarse mesh. The dielectric-dependent hybrid is PBE0 with its share of exact exchange set to 1 over PBEsol's mean optical permittivity there. In r²SCAN+rVV10 the force on an atom of Na has a numerical ripple as it crosses the real-space grid. That was measured by sliding the whole crystal rigidly, at one k-point, and taken off the force constants, though some of it remains in the structure and in the values in a field. ", "definitions": "Permittivities are relative and at fixed strain, for one domain with classical ions at 0 K, and have no part from moving walls, hopping defects or carriers. a, b and c are the conventional axes of the ideal perovskite structure, as this cell deforms them. Where it shears them, values along a, b and c are along the three perpendicular directions that lie nearest to them. A mean is a third of the trace. A numerical range is for every force constant being 0.1 eV/Å² stiffer or softer, and a permittivity is given as over a value where a direction that carries a dipole is too flat to resolve. The permittivity between two fields is the change in electric displacement over the change in field, each applied to the relaxed cell. An axis's soft mode is the lowest transverse vibration that gives at least a tenth of the ions' permittivity along it, or else the one that gives most. Where several give about a tenth, a slight change in the forces can change which that is. A negative frequency is an imaginary one. A polar distortion is one that allows a polarisation which the ions on their ideal sites wouldn't, and may be only a dopant's off-centring. Shifts are from the nearest ideal sites, less the anions' mean shift. Their polarisation has no part from the electrons, and includes that of the atoms that move around a dopant or vacancy, which isn't ferroelectricity. Space groups hold within 0.012 Å, and coordinations are Hoppe's effective ones. A cell's framework is the bonds of the cations on Zr's sites, up to 1.3 times each one's mean length. The cell counts as its phase while it keeps most of the ideal framework's bonds, gains few others, and keeps roughly its shape, so it may be tilted, distorted, or rebuilt around a dopant.", "known_errors": ["Against measurements, where the first method is judged by marks that were set beforehand. In these checks alone, a cell with any polar distortion counts as having a 1/ε of 0, since none of the measured crystals is ferroelectric.", "1/ε of zirconates, hafnates, scandates and like perovskites at room temperature, in r²SCAN+rVV10, PBEsol and the LDA: 22 values are off by a mean 10%, 13% and 11%, or with signs −2.5%, −8% and −2.3% (mark 20%). That passes.", "1/ε between undoped oxides or their axes, in r²SCAN+rVV10, PBEsol and the LDA: 20 changes are off by 23%, 24% and 26% of their mean size (mark 50%); the sign is right in 20, 20 and 20 of 20 (mark 80%). That passes. Scored again afterwards, with each polar cell's own permittivity: 20 changes are off by 24%, 26% and 26% of their mean size; the sign is right in 20, 19 and 20 of 20.", "1/ε with doping or alloying, in rutile, perovskites and MgO, where Al in rutile has only a sign, in r²SCAN+rVV10, PBEsol and the LDA: 7 changes are off by 132%, 122% and 136% of their mean size (mark 50%); the sign is right in 8, 5 and 7 of 10 (mark 80%). That misses. Scored again afterwards, with each polar cell's own permittivity: 7 changes are off by 62%, 72% and 63% of their mean size; the sign is right in 8, 6 and 7 of 10.", "The permittivity in a field has no check against measurements for such oxides.", "Undoped oxides' soft modes at room temperature, in r²SCAN+rVV10, PBEsol and the LDA: 11 values are off by a mean 17%, 27% and 15%, or with signs −14%, −27% and −9% (mark 15%). That misses.", "Undoped oxides' lattice constants at room temperature, in r²SCAN+rVV10, PBEsol and the LDA: 12 values are off by a mean 0.2%, 0.3% and 1.2%, or with signs −0.2%, −0.3% and −1.2% (mark 0.5%). That passes.", "Undoped oxides' optical permittivity, which for the first method is PBEsol's on its structure, in r²SCAN+rVV10, PBEsol and the LDA: 7 values are off by a mean 15%, 16% and 15%, or with signs 15%, 16% and 15% (mark 10%). That misses.", "Undoped oxides' gaps, mostly optical ones, in HSE06, the dielectric-dependent hybrid, r²SCAN+rVV10, PBEsol and the LDA: 18 values are off by a mean 8%, 6%, 29%, 42% and 40%, or with signs −2.6%, 3.0%, −29%, −42% and −40% (mark 10%); 11 changes are off by 38%, 20%, 38%, 48% and 43% of their mean size (mark 50%); the sign is right in 10, 11, 10, 9 and 10 of 11 (mark 80%). That passes.", "A ferroelectric cell's permittivity is that of one frozen domain. So a dopant or strain that makes it more polar can lower it here, and yet raise it at room temperature, by bringing the Curie point nearer. No such permittivity has a check against measurements.", "A finer k-mesh moved a soft mode's force constant by up to 0.1 eV/Å² in rutile, anatase and SrTiO₃, which is about 3% of a permittivity of 100, and 30% of one of 1,000. Equivalent axes can differ by as much. Four cases were repeated whole on finer meshes, which moved their gaps by under 1%.", "In the first 63 repeats in Quantum ESPRESSO, with other potentials, PBEsol's 1/ε differed by a median 3%. Soft crystals differed more: KTaO₃'s permittivity was about 330 here and 2,500 there, and BaO's 109 and 75.", "A doped cell is one arrangement, and not an average over them. So the arrangement, and the cell's shape, can decide the sign of a change, and of a trend with the share.", "The learned potential slightly favours polar forms. Of the first 135 cells that were searched again from another seed, two ended lower, by 1 and 4 meV per formula unit. "], "doubts": ["Some of these results are doubtful; see the notes after them."], "mean_static_permittivity": {"r²SCAN+rVV10": "over 53", "LDA": "over 55"}, "principal_static_permittivities": {"r²SCAN+rVV10": [48.4, 48.9, "over 69"], "LDA": [48.8, 53.1, "over 72"]}, "its_share_of_the_ions'_permittivity": {"r²SCAN+rVV10": [0.77, 0.77, 0.2], "LDA": [0.77, 0.77, 0.16]}, "gap_eV": {"r²SCAN+rVV10": 3.79, "LDA": 3.31, "HSE06": 4.81, "dielectric-dependent hybrid": 5.19}, "dielectric-dependent_hybrid's_share_of_exact_exchange": 0.21, "space_group": {"r²SCAN+rVV10": "Amm2, barely polar", "PBEsol": "Amm2, whose arrangement is itself polar", "LDA": "Amm2, barely polar"}, "a_b_c_A": {"r²SCAN+rVV10": [4.177, 4.177, 4.2], "LDA": [4.133, 4.133, 4.146]}, "angles_deg": {"r²SCAN+rVV10": [90.0, 90.0, 90.0], "LDA": [90.0, 90.0, 89.9]}, "volume_per_formula_unit_A3": {"r²SCAN+rVV10": 73.29, "LDA": 70.83}, "polarisation_of_the_ions'_shifts_by_formal_charges_uC_per_cm2": {"r²SCAN+rVV10": 0.5, "LDA": 0.3}, "mean_angle_at_the_anions_that_join_octahedra_deg": {"r²SCAN+rVV10": 172.8, "LDA": 169.0}, "what_explains_them_in_r²SCAN+rVV10": {"by_element": {"Ba": {"mean_bond_A": 2.935, "shortest_bond_A": 2.796, "coordination": 11.6, "largest_shift_A": 0.06}, "Na": {"mean_bond_A": 2.868, "shortest_bond_A": 2.716, "coordination": 9.1, "largest_shift_A": 0.35}, "Zr": {"mean_bond_A": 2.095, "shortest_bond_A": 1.993, "coordination": 5.9, "largest_shift_A": 0.12}, "O": {"largest_shift_A": 0.24}, "F": {"largest_shift_A": 0.2}}, "framework's_bonds": {"ideal": 48, "lost": 0, "new": 0}, "valence_edge": {"over_the_mean_potential_at_the_oxygen_cores_eV": 121.75, "elements'_shares": {"O": 0.99}}, "conduction_edge": {"over_the_mean_potential_at_the_oxygen_cores_eV": 125.54, "elements'_shares": {"Zr": 0.89, "Ba": 0.06, "O": 0.05}}}, "changes": {"from": "perovskite BaZrO₃, stress-free", "1000 over the mean static permittivity": {"r²SCAN+rVV10": -10.7, "LDA": -11.5, "methods_agree_on_the_sign": "yes", "note": "In r²SCAN+rVV10 this change is only an estimate, since a direction in this cell is too flat to resolve. With a force constant of 0.02 eV/Å² there, 1000 over that cell's permittivity is 9.9, but it could be from 0 to 18.9. In the LDA this change is only an estimate, since a direction in this cell is too flat to resolve. With a force constant of 0.02 eV/Å² there, 1000 over that cell's permittivity is 9, but it could be from 0 to 18.3."}, "the gap, in eV": {"r²SCAN+rVV10": 0.05, "LDA": 0.03, "HSE06": 0.06, "dielectric-dependent hybrid": 0.12, "methods_agree_on_the_sign": "yes"}}, "r²SCAN+rVV10_structure": {"cell_A": [[8.355, 0.002, 0.0], [0.002, 8.355, 0.0], [0.0, 0.0, 8.4]], "fractional_positions": {"Ba": "0.9928 0.0034 0.0000; 0.9953 0.0020 0.5000; 0.9962 0.4962 0.0000; 0.9953 0.4953 0.5000; 0.5024 0.0024 0.5000; 0.5034 0.4928 0.0000; 0.5020 0.4953 0.5000", "Na": "0.5292 0.0292 0.0000", "Zr": "0.2508 0.2472 0.2492; 0.2508 0.2472 0.7508; 0.2535 0.7535 0.2365; 0.2535 0.7535 0.7635; 0.7481 0.2481 0.2488; 0.7481 0.2481 0.7512; 0.7472 0.7508 0.2492; 0.7472 0.7508 0.7508", "O": "0.2364 0.2392 0.0000; 0.9991 0.2495 0.2577; 0.2450 0.9971 0.2785; 0.2576 0.2661 0.5000; 0.9991 0.2495 0.7423; 0.2450 0.9971 0.7215; 0.2665 0.7665 0.0000; 0.0025 0.7495 0.2407; 0.2495 0.5025 0.2407; 0.0025 0.7495 0.7593; 0.2495 0.5025 0.7593; 0.7590 0.2590 0.0000; 0.4991 0.2510 0.2411; 0.7510 0.9991 0.2411; 0.7414 0.2414 0.5000; 0.4991 0.2510 0.7589; 0.7510 0.9991 0.7589; 0.7392 0.7364 0.0000; 0.4971 0.7450 0.2785; 0.7495 0.4991 0.2577; 0.7661 0.7576 0.5000; 0.4971 0.7450 0.7215; 0.7495 0.4991 0.7423", "F": "0.2325 0.7325 0.5000"}}, "notes_on_the_results": {"doubts": ["In r²SCAN+rVV10, PBEsol and the LDA a vibration that carries a dipole is so soft that the static permittivity along b (the most polarisable axis in PBEsol) is uncertain by more than 20%.", "In PBEsol the cell is polar, so its permittivity may be a frozen ferroelectric's, and far from that at room temperature.", "In r²SCAN+rVV10, PBEsol and the LDA a vibration is so flat that the space group, and the directions of any tilts or polarisation, aren't settled."]}, "run_times": ["a search with the learned potential PET-MAD (40 atoms): 154 s on 16 vCPUs (Intel Xeon).", "PBEsol relaxation in VASP, 3 runs (40 atoms): 498 to 717 s each on 32 vCPUs (AMD EPYC, Intel Xeon).", "PBEsol forces on displaced atoms in VASP, 4 runs (40 atoms): 1,768 to 2,848 s each on 32 vCPUs (AMD EPYC, Intel Xeon).", "r²SCAN+rVV10 relaxation in VASP, 2 runs (40 atoms): 1,375 to 2,438 s each on 32 vCPUs (AMD EPYC).", "PBEsol permittivity and Born charges by perturbation theory in VASP, 2 runs (40 atoms): 3,273 to 3,299 s each on 32 vCPUs (AMD EPYC, Intel Xeon).", "r²SCAN+rVV10 forces on displaced atoms in VASP, 3 runs (40 atoms): 1,446 to 1,899 s each on 32 vCPUs (AMD EPYC).", "r²SCAN+rVV10 forces on a crystal that slides across the grid in VASP (40 atoms): 1,255 s on 16 vCPUs (Intel Xeon).", "r²SCAN+rVV10 relaxation under constant forces in VASP, 6 runs (40 atoms): 1,644 to 2,313 s each on 32 vCPUs (AMD EPYC, Intel Xeon).", "r²SCAN+rVV10 levels on a fine mesh in VASP (40 atoms): 1,231 s on 32 vCPUs (Intel Xeon).", "PBEsol relaxation under constant forces in VASP, 2 runs (40 atoms): 688 to 1,039 s each on 32 vCPUs (AMD EPYC).", "PBEsol levels on a fine mesh in VASP, 2 runs (40 atoms): 672 to 926 s each on 32 vCPUs (AMD EPYC, Intel Xeon).", "LDA relaxation in VASP (40 atoms): 494 s on 32 vCPUs (AMD EPYC).", "LDA forces on displaced atoms in VASP (40 atoms): 1,444 s on 32 vCPUs (AMD EPYC).", "LDA permittivity and Born charges by perturbation theory in VASP (40 atoms): 1,441 s on 32 vCPUs (AMD EPYC).", "LDA relaxation under constant forces in VASP, 2 runs (40 atoms): 871 to 918 s each on 32 vCPUs (AMD EPYC).", "LDA levels on a fine mesh in VASP (40 atoms): 814 s on 32 vCPUs (AMD EPYC).", "HSE06 single point in VASP (40 atoms): 967 s on 32 vCPUs (AMD EPYC).", "dielectric-dependent hybrid single point in VASP (40 atoms): 1,356 s on 32 vCPUs (AMD EPYC)."]}